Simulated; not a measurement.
{"formula": "Sr12Ag6Al", "space_group": "Im-3", "property": "Bader charges", "method": {"name": "r²SCAN, with Bader's analysis of the density", "program": "our DFT code", "known_error": "In our tests on over 100 crystals, our DFT code's and VASP's mean charges of an element differed by 0.01 e in the median, and by about 0.3 e at most, in perchlorates, where our DFT code's match a calculation with all the electrons."}, "notes": ["A Bader charge is not an oxidation state: in a salt it's usually smaller, and in an alloy it also counts how the atoms share the space.", "Our own script averages the atoms' charges, and gives any maximum of the density on a bond between two like atoms of a non-metal or metalloid to those atoms.", "Electrons between the atoms, as in an electride, count as an atom's unless the density has a maximum there."], "values": {"mean_charges_e": {"Sr": 1.1, "Ag": -1.55, "Al": -2.84}, "mean_basin_volumes_Å3": {"Sr": 27.8, "Ag": 45.0, "Al": 77.1}, "electrons_outside_the_atoms_per_formula_unit": 1.06}, "structure": {"cell": {"a": 11.217}, "sites": [["Sr", "24g", 0, 0.181, 0.2945], ["Ag", "12e", 0.1234, 0, 0.5], ["Al", "2a", 0, 0, 0]], "relaxed_in": "r²SCAN", "starting_structure": "a calculated one from the Alexandria database"}, "ground_state": {"method": "r²SCAN", "program": "our DFT code", "energy_above_hull_meV_per_atom": 45, "magnetic_order": "none"}, "notes_on_the_results": {"notes": ["The density has maxima away from the nuclei, whose 1.06 electrons per formula unit belong to no atom.", "The basins leave out 3% of the cell, where the density is under 0.001 electrons per bohr³ or belongs to no atom."]}, "run_times": {"this_property": ["Our DFT code, r²SCAN single point with Bader charges (19 atoms, 5×5×5 k-mesh): 20 s on 4 vCPUs (AMD EPYC)."]}}